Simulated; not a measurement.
{"formula": "SnS", "space_group": "P-1", "property": "Bader charges", "method": {"name": "r²SCAN+rVV10, with Bader's analysis of the density", "program": "our DFT code", "known_error": "In our tests on over 100 crystals, our DFT code's and VASP's mean charges of an element differed by 0.01 e in the median, and by about 0.3 e at most, in perchlorates, where our DFT code's match a calculation with all the electrons."}, "notes": ["A Bader charge is not an oxidation state: in a salt it's usually smaller, and in an alloy it also counts how the atoms share the space.", "Our own script averages the atoms' charges, and gives any maximum of the density on a bond between two like atoms of a non-metal or metalloid to those atoms.", "The values leave out spin–orbit coupling."], "caution": "The crystal's structure or ground state is in some doubt; see the notes after the results.", "values": {"mean_charges_e": {"Sn": 1.03, "S": -1.03}, "mean_basin_volumes_Å3": {"Sn": 23.0, "S": 26.6}}, "structure": {"cell": {"a": 5.819, "b": 5.918, "c": 6.058, "alpha": 77.24, "beta": 77.13, "gamma": 89.79}, "sites": [["Sn", "2i", 0.2207, 0.4695, 0.2477], ["Sn", "2i", 0.2765, 0.0718, 0.7425], ["S", "2i", 0.2009, 0.9203, 0.1925], ["S", "2i", 0.3005, 0.5074, 0.804]], "relaxed_in": "r²SCAN+rVV10", "starting_structure": "a calculated one from the Alexandria database"}, "ground_state": {"method": "r²SCAN+rVV10", "program": "our DFT code", "energy_above_hull_meV_per_atom": 17, "magnetic_order": "none"}, "notes_on_the_results": {"notes": ["The remaining notes are on the crystal's structure and ground state.", "The crystal lies 17 meV per atom above another structure of this formula, a measured one (COD 8104281) in space group Pnma.", "At its size, the gap in r²SCAN+rVV10 is typically 20 to 40% too narrow, by our tests, and can be under half the real one."]}, "run_times": {"this_property": ["Our DFT code, r²SCAN+rVV10 single point with Bader charges (8 atoms, 200 k-points): 9 s on 16 vCPUs (AMD EPYC)."]}}